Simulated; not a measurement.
{"series": "Substitutional Sb at the 90° Shockley partial (double period) in diamond-cubic elements", "what_changes": "the host", "about": "These values are gathered from the members' own records, and the series may have further members that aren't given here. A pair of members is compared in the methods that have both. The methods disagree on it if two put it in opposite orders, each by more than any stated margin, and it's otherwise too close to tell if one is within that margin. Signs are counted likewise. A percentage is null where the mean size is within the margin. Agreement between methods doesn't show that they're right.", "quantities": [{"quantity": "the binding energy at the best place found, with the Fermi level at mid-gap unless a note says otherwise, in eV (positive for attraction)", "methods_and_checks": ["Plane-wave PAW DFT, on periodic arrays of dislocations 1 to 4 nm apart. r²SCAN relaxed the structures, and the other methods are single points. This kind of calculation missed its small check against measurements. In Si, r²SCAN binds neutral O 44% and neutral B 90% more strongly than measured, and neutral Au 53% more weakly, though measurements average over sites. A weaker check of sites, mostly against images of nitride alloys, passed with 9 of 10: in eight cases in GaN, AlN and diamond (four from one experiment) r²SCAN puts the solute on the observed side of the core, as its size alone would, and in GaN it picks the dislocation that gathers more Al, but not the one that gathers more Mg. Binding energies in other hosts, and the charge levels, are unchecked."], "members": [{"member": "Si", "note": "Its charge is +1 at the core and +1 in the perfect crystal.", "r²SCAN": 0.3, "HSE06": 0.28, "dielectric-dependent r²SCAN hybrid": 0.3}, {"member": "Ge", "note": "Its charge is +1 at the core and +1 in the perfect crystal. Its record lists doubts.", "r²SCAN": 0.23, "HSE06": 0.21, "dielectric-dependent r²SCAN hybrid": 0.23}], "agreement": {"margin": 0.03, "all methods": {"on_each_member's_sign": {"agree": 2, "disagree": 0}, "on_each_pair's_order": {"agree": 1, "disagree": 0}}, "HSE06 against r²SCAN": {"on_each_member's_sign": {"agree": 2, "disagree": 0}, "on_each_pair's_order": {"agree": 1, "disagree": 0}, "mean_difference": -0.02, "mean_absolute_difference_as_percent_of_the_mean_size": 7.5, "mean_absolute_difference_in_changes_between_members_as_percent_of_their_mean_size": 0.0}, "dielectric-dependent r²SCAN hybrid against r²SCAN": {"on_each_member's_sign": {"agree": 2, "disagree": 0}, "on_each_pair's_order": {"agree": 1, "disagree": 0}, "mean_difference": 0.0, "mean_absolute_difference_as_percent_of_the_mean_size": 0.0, "mean_absolute_difference_in_changes_between_members_as_percent_of_their_mean_size": 0.0}}}]}